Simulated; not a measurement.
{"formula": "PbAlO(BO3)", "space_group": "Pnma", "property": "band gap under pressure", "method": {"name": "r²SCAN, from cells of slightly less and more volume with the shape and atoms relaxed, at 0 K", "program": "dft", "known_error": "In our tests of r²SCAN on nine mostly stiff crystals without moments, the gap's dE/d ln V was on average 1.0 eV from the measured one and its dE/dP 7 meV per GPa, though a soft crystal's error per GPa can be many times that."}, "notes": ["The slopes leave out spin–orbit coupling, which can change them.", "The remaining notes are on the crystal's structure and ground state.", "The gap in r²SCAN is typically 20 to 30% too narrow, by our tests.", "With spin–orbit coupling a gap in r²SCAN is usually too narrow, so it needn't be nearer the real one than the gap without."], "structure": {"cell": {"a": 7.026, "b": 5.747, "c": 8.044}, "sites": [["Pb", "4c", 0.0688, 0.25, 0.362], ["Al", "4a", 0, 0, 0], ["B", "4c", 0.271, 0.25, 0.7571], ["O", "4c", 0.1642, 0.25, 0.9005], ["O", "4c", 0.4022, 0.25, 0.3888], ["O", "8d", 0.1729, 0.5437, 0.1842]], "relaxed_in": "r²SCAN", "starting_structure": "a measured one from the Crystallography Open Database"}, "values": {"gap_slope_with_pressure_meV_per_GPa": -72.5, "gap_slope_with_log_volume_eV": 5.67, "least_direct_gap_slope_with_log_volume_eV": 6.39, "hydrostatic_bulk_modulus_GPa": 78.1}, "ground_state": {"method": "r²SCAN", "program": "dft", "energy_above_hull_meV_per_atom": 0, "band_gap_eV": 3.43, "band_gap_with_spin_orbit_eV": 3.24, "magnetic_order": "none"}, "notes_on_the_results": {"notes": ["With 2% less and more volume (steps of 0.02 in ln V), and the shape and atoms relaxed, the pressure changes by +1.64 and −1.48 GPa, which is a bulk modulus of 78.1 GPa. Each 1% of volume changes a by 0.85%, b by 0.20% and c by −0.05%.", "The r²SCAN gap changes by −116 meV when squeezed and by +111 meV when stretched, so dE/d ln V is 5.67 eV and dE/dP is −72.5 meV per GPa.", "The least direct gap changes by −131 meV when squeezed and by +125 meV when stretched, so its dE/d ln V is 6.39 eV and its dE/dP is −81.7 meV per GPa."]}, "run_times": {"this_property": ["r²SCAN relaxation in a fixed cell, 6 runs (28 atoms, 120 k-points): from 15 s (3 steps) to 29 s (6 steps) on 16 vCPUs (AMD EPYC), summing to 2.3 min.", "r²SCAN single point with band energies, 3 runs (28 atoms, 36 k-points): from 7 s (bands at 50 k-points) to 13 s (bands at 51 k-points) on 16 vCPUs (AMD EPYC), summing to 31 s.", "Together these used 45 vCPU-minutes."]}}